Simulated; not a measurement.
{"step": "Al(N(CH3)2)(C2H5)2* → Al(C2H5)2* + N(CH3)2*", "face": "Al₃Ta(110)", "about": "Part of a network of reactions for the thermal atomic layer deposition of Al3Ta on itself. The slab was cut from the crystal at rev-vdW-DF2's lattice (a = 3.846, c = 8.550 Å), and is 8.1 Å thick, with its lowest 57% of atoms held and Al outermost. In rev-vdW-DF2 it had the lowest surface energy of 23 endings of 9 low-index faces that aren't polar, each in its smallest cell, at chemical potentials midway between those of the film's equilibria with its two neighbouring solids. In rev-vdW-DF2's tests of this slab with Cl, CO and an adatom, a finer k-mesh than the energies' moved an energy of adsorption by up to 0.01 eV (0.7%), a wider cell (where the site was the same) by 0.01 eV (0.6%), and more held layers by 0.04 eV (2.3%), where the percentages are of those energies' mean size.", "method": "Plane-wave PAW DFT in our DFT code. rev-vdW-DF2 made the structures and vibrations, from starts that learned potentials proposed, and r²SCAN+rVV10, optB88-vdW and RPBE are single points on those structures. optB88-vdW is close kin to rev-vdW-DF2, so their agreement shows little, and RPBE has no dispersion, so it binds large fragments too weakly. A star marks what is adsorbed. Each fragment is alone in its cell on a clean face, where a film that grows is crowded and rough. Energies are electronic, with no zero-point energy unless they say so. The slab is Al66Ta18, with its lowest 48 atoms held, in a cell of 1.40 nm² by 27.5 Å, with a dipole correction. Its k-mesh is 2×2 shifted for structures and 3×3 for energies, which are extrapolated from a Gaussian smearing of 0.2 eV. Each energy had a search for lower electronic states. rev-vdW-DF2's also tested for a magnet, and the other methods have spin only where it found one. Wavenumbers are with the slab held still, so by the reduced mass the stretch of a bond to one of its atoms is too low, by up to about half where that atom is much the lighter. Reactants and products are each at their lowest found, and apart, from runs that aren't among those timed here. Free molecules and solids were relaxed in rev-vdW-DF2 too, in cells and meshes of their own, and each method has one cutoff for them and the slab. Atoms count as bonded within 1.22 times the sum of their covalent radii plus 0.1 Å, and hollows of different stacking aren't told apart.", "search": "The learned potential PET-MAD began 18 scans and 40 guesses with the bonds half made, and refined the lowest, which it also tried at 24 other places. Another learned potential climbed from 32 copies of the lowest tops. DFT tried 2 of the lowest paths, and a lower one may exist. Moves between sites and conformers are taken to be faster than the step. One calculator jumped between all these structures, which is the likely cause of any warning on its trajectory's energy.", "known_errors": ["Against 15 barriers of small molecules on Ru, Rh, Ir and NiAl, derived from measurements (three are those of functionals that match molecular beams, one of them RPBE), the mean absolute error was 0.41 eV (46% of the mean size) in rev-vdW-DF2, 0.50 (55%) in r²SCAN+rVV10, 0.35 (39%) in optB88-vdW and 0.16 (18%) in RPBE. On average rev-vdW-DF2 put the 7 from the gas 0.56 eV (77%) too low, the 5 splittings on the surface 0.29 eV (31%) too low and the 3 recombinations 0.28 eV (22%) too high. In rev-vdW-DF2, 29 differences between them of over 0.2 eV (0.87 on average) were 58% off, and 86% had the right sign. So rev-vdW-DF2 missed our pass mark (0.2 eV and 25%, with differences under 50% off and 85% right in sign). RPBE met it. Trends between faces are barely tested. No measured case had a halogen, a precursor or a large ligand, or was on Mo or a silicide.", "In all 26 whole reactions that were checked against tabulated enthalpies (of metal halides, carbonyls and RuO₄), all four methods put the way from the gaseous precursor to the film too far uphill, by a mean 1.6 to 1.9 eV a molecule (47% to 57% of the mean size). Their spread doesn't show this error, and how it's shared among the steps is unknown.", "A random 162 steps were searched again on PET-MAD alone, about three times as hard and from another seed. In rev-vdW-DF2 its top was over 0.1 eV lower (about 14% of a typical barrier) in 24, and that much higher in 11. Only 10 of the lower ones were converged saddles that lead to the products, and those were at most 0.5 eV lower.", "As a test of the program alone, VASP made r²SCAN+rVV10 single points on the same structures for 1099 steps of smaller fragments without spin. Its barriers differed from our DFT code's by a mean 0.004 eV (0.6% of their mean size), and by at most 0.03."], "outcome": "The top is a saddle that was converged on DFT's forces, with a negative curvature along its mode. DFT relaxations from its two sides gave the structures before and after it. Those could stop at 0.05 eV/Å, so either may be a shelf and no true minimum.", "top_above_the_reactants_eV": {"rev-vdW-DF2": 0.81, "r²SCAN+rVV10": 0.88, "optB88-vdW": 0.83, "RPBE": 0.7, "range": "0.18 eV, 22% of their mean size (0.07 eV without RPBE)"}, "top_above_the_free_molecule_eV": {"rev-vdW-DF2": -1.29, "r²SCAN+rVV10": -1.45, "optB88-vdW": -1.27, "RPBE": 0.15, "range": "1.60 eV, 154% of their mean size (0.18 eV without RPBE)", "signs": "differ, but only by RPBE's"}, "reaction_energy_eV": {"rev-vdW-DF2": 0.36, "r²SCAN+rVV10": 0.5, "optB88-vdW": 0.37, "RPBE": 0.03, "range": "0.47 eV, 149% of their mean size (0.14 eV without RPBE)", "signs": "too near zero to tell"}, "rates": {"about": "By transition-state theory, at kT/h over the highest in free energy of the top and the two sides, with no tunnelling, diffusion or count of equivalent paths. Where two fragments meet, a constant is per site, and is to be multiplied by both coverages. The adsorbate's atoms vibrate harmonically on a rigid slab, with imaginary modes and those under 50 cm⁻¹ raised to that, which understates the entropy of what is loosely bound.", "°C": [200, 300, 400], "forward": {"rev-vdW-DF2_zero_point_change_to_the_top_eV": -0.05, "rev-vdW-DF2_prefactor_over_the_top_at_300_°C_per_s": "1.4e+13", "log10_rate_constant_per_s": {"rev-vdW-DF2": [4.9, 6.4, 7.5], "r²SCAN+rVV10": [4.2, 5.8, 6.9], "optB88-vdW": [4.7, 6.2, 7.3], "RPBE": [6.1, 7.4, 8.3], "range": [1.9, 1.6, 1.4], "range_without_RPBE": [0.7, 0.6, 0.6]}}, "backward": {"rev-vdW-DF2_zero_point_change_to_the_top_eV": -0.02, "rev-vdW-DF2_prefactor_over_the_top_at_300_°C_per_s": "3.8e+11", "log10_rate_constant_per_s": {"rev-vdW-DF2": [7.0, 7.8, 8.3], "r²SCAN+rVV10": [7.7, 8.3, 8.8], "optB88-vdW": [6.8, 7.6, 8.2], "RPBE": [4.6, 5.8, 6.7], "range": [3.1, 2.5, 2.1], "range_without_RPBE": [0.9, 0.7, 0.6]}}, "from_the_gas": {"about": "Of an ideal gas that is trapped at every collision, and then either leaves or takes this step, on 15 sites a nm².", "collisions_per_site_and_s_at_10_Pa": [7100.0, 6500.0, 6000.0], "log10_chance_per_collision": {"rev-vdW-DF2": [0.0, 0.0, 0.0], "r²SCAN+rVV10": [0.0, 0.0, 0.0], "optB88-vdW": [0.0, 0.0, 0.0], "RPBE": [-8.7, -8.3, -8.0], "range": [8.7, 8.3, 8.0], "range_without_RPBE": [0.0, 0.0, 0.0]}}}, "in_rev-vdW-DF2": {"apart": {"Al(N(CH3)2)(C2H5)2*": "Al to 2 Al and 1 Ta; C to 1 Al; N to 1 Al", "Al(C2H5)2*": "Al to 4 Al and 1 Ta", "N(CH3)2*": "N to 2 Al"}, "along_the_path": {"before": {"eV_against_the_top_on_the_structures_mesh": -0.81, "parting_Al1–N20_Å": 2.0, "bonded": "Al to 2 Al and 1 Ta; C to 1 Al; N to 1 Al"}, "top": {"eV_against_the_top_on_the_structures_mesh": 0.0, "parting_Al1–N20_Å": 2.96, "bonded": "Al to 3 Al and 1 Ta; C to 1 Al; N to 1 Al"}, "after": {"eV_against_the_top_on_the_structures_mesh": -0.39, "parting_Al1–N20_Å": 3.73, "bonded": "Al to 3 Al and 1 Ta; C to 1 Al; N to 2 Al"}}, "at_the_top": {"bonds_to_the_slab_Å": {"Al1–Al(s)": [2.6, 2.85, 3.1], "Al1–Ta(s)": [2.71], "C2–Al(s)": [2.19], "N20–Al(s)": [1.92]}, "own_bonds_Å": {"Al1–C2": 2.26, "C2–C5": 1.54, "Al1–C9": 1.99, "C9–C12": 1.53, "C16–N20": 1.46, "N20–C21": 1.46}, "bader_charge_e": -1.14, "bader_charges_e": {"Al1": 1.24, "C2": -0.83, "C5": 0.03, "C9": -0.66, "C12": 0.04, "C16": 0.32, "N20": -1.39, "C21": 0.31}, "work_function_eV": {"clean": 4.01, "with_it": 3.59}, "d_band_centre_of_the_bonded_atoms_when_clean_eV": 0.47, "largest_move_of_a_slab_atom_Å": 0.18, "wavenumbers_cm-1": "176i 44 53 83 85 122 127 142 158 164 174 187 215 223 226 237 243 256 260 279 342 366 469 514 558 571 874 900 911 935 937 980 996 1032 1070 1111 1125 1163 1169 1188 1213 1213 1355 1362 1375 1380 1386 1404 1411 1424 1425 1438 1442 1447 1454 1462 2857 2860 2868 2876 2893 2895 2898 2902 2914 2928 2954 2966 2974 2977 2980 3012", "structure_Å": "Al1 0.00 0.00 1.47; C2 -1.00 -1.84 2.31; H3 -0.15 -1.64 2.99; H4 -0.91 -2.94 2.19; C5 -2.32 -1.52 3.03; H6 -3.17 -2.02 2.53; H7 -2.55 -0.44 3.04; H8 -2.32 -1.87 4.07; C9 0.03 1.15 3.10; H10 0.93 1.78 2.96; H11 -0.82 1.85 2.95; C12 -0.02 0.59 4.52; H13 0.12 1.38 5.27; H14 -0.98 0.10 4.74; H15 0.76 -0.17 4.70; C16 2.52 -2.74 2.77; H17 2.19 -3.64 2.24; H18 3.55 -2.93 3.13; H19 1.88 -2.60 3.66; N20 2.47 -1.57 1.89; C21 3.03 -0.40 2.55; H22 2.52 -0.18 3.51; H23 4.11 -0.54 2.79; H24 2.96 0.49 1.90; Ta(s) 0.31 0.31 -1.20; Al(s) -1.07 2.49 -0.04; Al(s) 1.76 -1.80 0.12; Al(s) -1.12 -1.92 0.13"}}, "notes": ["No barrier was sought between the gas and its adsorbed state."], "run_times": ["a search for a fragment's poses with the learned potential PET-MAD (108 atoms): 980 s on 16 vCPUs (AMD EPYC).", "a search for a step's saddles with the learned potential PET-MAD (108 atoms): 1,703 s on 16 vCPUs (AMD EPYC).", "rev-vdW-DF2 search for a saddle and its ends in our DFT code, with the learned potential PET-MAD choosing the steps (108 atoms): 566 s on 16 vCPUs (AMD EPYC).", "rev-vdW-DF2 relaxation of a slab in our DFT code (84 atoms): 35 s on 16 vCPUs (AMD EPYC).", "rev-vdW-DF2 single point on a slab in our DFT code, with a search for lower electronic states, 3 runs (84 to 108 atoms): 17 to 267 s each on 16 vCPUs (AMD EPYC).", "r²SCAN+rVV10 single point on a slab in our DFT code, with a search for lower electronic states, 2 runs (84 to 108 atoms): 101 to 180 s each on 16 vCPUs (AMD EPYC).", "optB88-vdW single point on a slab in our DFT code, with a search for lower electronic states, 2 runs (84 to 108 atoms): 38 to 154 s each on 16 vCPUs (AMD EPYC, Intel Xeon).", "RPBE single point on a slab in our DFT code, with a search for lower electronic states, 2 runs (84 to 108 atoms): 43 to 47 s each on 16 vCPUs (AMD EPYC).", "searches for saddles and their ends with a learned potential, and not DFT (108 atoms): 40 s on one shared H100.", "rev-vdW-DF2 force constants of an adsorbate by finite differences in our DFT code, 4 runs (108 atoms): 596 to 2,387 s each on 16 vCPUs (AMD EPYC, Intel Xeon)."]}